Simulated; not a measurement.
{"formula": "Ca2VO3", "space_group": "Immm", "property": "magnetic ground state among collinear orders", "method": {"name": "r²SCAN+U (U = 1 eV on V)", "program": "dft", "known_error": "On oxides and halides with a U in our tests, it told rightly whether a magnet has a net moment or is an antiferromagnet in 158 of 184, missed measured ordered moments by 0.3 μB on average, and gave an order to 10 of 11 that really have none. Its competing phases and elements may have used one too. Put on one zero, their energies agreed within 0.13 meV per atom in nine of ten, but about one magnetic run in fifty ended in another state."}, "notes": ["The moments are spins alone, and a site's is that within a sphere whose radius is about 0.4 of its atom's shortest bond.", "In our tests on oxides, the gap in r²SCAN with a U missed measured ones by 0.5 eV on average, and was about as often too wide as too narrow."], "caution": "Some of these results are doubtful; see the notes after them.", "values": {"magnetic_order": "antiferromagnetic", "kind_of_order_is_decided_in_this_method": true, "net_moment_μB_per_formula_unit": 0.0, "site_moments_μB": {"V": [2.25, -2.25]}, "list_of_orders": [{"order": "the ground state's order (spins opposed in all of the V–V pairs at 3.29 Å, all at 4.65 Å and half at 5.64 Å)", "energy_meV_per_magnetic_atom": -76}, {"order": "spins opposed in half of the V–V pairs at 3.29 Å, all at 4.65 Å and half at 5.64 Å", "energy_meV_per_magnetic_atom": -54}, {"order": "spins opposed in all of the V–V pairs at 3.29 Å, none at 4.65 Å and half at 5.64 Å", "energy_meV_per_magnetic_atom": -53}, {"order": "spins opposed in none of the V–V pairs at 3.29 Å, all at 4.65 Å and half at 5.64 Å", "energy_meV_per_magnetic_atom": -29}, {"order": "parallel spins", "energy_meV_per_magnetic_atom": 0}]}, "structure": {"cell": {"a": 3.27, "b": 4.639, "c": 9.769}, "sites": [["Ca", "4i", 0, 0, 0.3341], ["V", "2a", 0, 0, 0], ["O", "2d", 0.5, 0, 0.5], ["O", "4j", 0.5, 0, 0.1542]], "relaxed_in": "r²SCAN+U (U = 1 eV on V)", "starting_structure": "a calculated one from the Alexandria database"}, "ground_state": {"method": "r²SCAN+U", "program": "dft", "energy_above_hull_meV_per_atom": 42}, "notes_on_the_results": {"notes": ["By their coarse meshes of k-points, the list's energies can be several meV off.", "The lowest calculated mixture of competing phases rests on the fitted energy of V, with which that metal's compounds are usually off by 0.1 eV for each of its atoms, and seldom by over 0.3. Alloys and other metal-rich compounds of V are left out in r²SCAN+U, and one of them might lower the mixture.", "Spins are opposed in all of the V–V pairs at 3.27 Å and in all at 4.64 Å. The spins form alternating (110) layers, 2.7 Å apart. The pairs that O bridges at over 140° are V–O–V at 4.64 Å (180°), all opposed.", "This is the lowest state found from eight collinear starts. The list's distances and energies, per V, are from rougher runs with fewer k-points, on the structure relaxed from parallel spins. With the two compared states relaxed and with the full k-points, this state lies 79 meV per V below parallel spins. The list leaves out further states, from −29 up."]}}